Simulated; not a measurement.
{"series": "Capture at the levels of v_N in orthorhombic Si₂N₂O", "what_changes": "the charge", "about": "These values are gathered from the members' own records, and the series may have further members that aren't given here. A pair of members is compared in the methods that have both. The methods disagree on it if two put it in opposite orders, each by more than any stated margin, and it's otherwise too close to tell if one is within that margin. Signs are counted likewise. A percentage is null where the mean size is within the margin. Agreement between methods doesn't show that they're right.", "quantities": [{"quantity": "the level above the valence band, in eV", "methods_and_checks": ["DFT, in supercells of 120 to 224 sites, with the screened hybrid HSE06, r²SCAN with 1/ε∞ of exact exchange (DD-r²SCAN), the middle-range hybrid HISS and plain r²SCAN. Each has its own band edges and its own curves, along the line between the two charges' minima. A small v is a vacancy. HSE06's levels passed their lab check, missing 55 measured ones, mostly in Si, Ge and GaN, by 0.13 eV on average (10% of the gap), while HISS's and r²SCAN's failed it. HSE06's differences within a host missed by 0.14 eV, nearly their own mean size, its only three in oxides were about 0.4 eV too shallow, and no gate oxide or silicon nitride was checked."], "members": [{"member": "(+3/+2)", "note": "+2 is never the stable charge. Its own record has further notes. The search for starts, in HSE06 or r²SCAN, met a state well under its own lowest v_N(+3), at this charge or another, in which the host had rearranged further or another defect had formed. That state wasn't taken as a start."}, {"member": "(+1/0)", "note": "Its own record has further notes. The search for starts, in HSE06 or r²SCAN, met a state well under its own lowest v_N(0), at this charge or another, in which the host had rearranged further or another defect had formed. That state wasn't taken as a start.", "HSE06": 2.99, "DD-r²SCAN": 3.82, "HISS": 3.51, "r²SCAN": 2.33}, {"member": "(0/-1)", "note": "Its own record has further notes. The search for starts, in HSE06 or r²SCAN, met a state well under its own lowest v_N(0), at this charge or another, in which the host had rearranged further or another defect had formed. That state wasn't taken as a start.", "HSE06": 3.58, "DD-r²SCAN": 4.62, "HISS": 4.2, "r²SCAN": 3.02}, {"member": "(-1/-2)", "HSE06": 6.13, "DD-r²SCAN": 7.05, "HISS": 6.8, "r²SCAN": 5.37}]}, {"quantity": "the mean of the two charges' relaxation energies, in eV", "methods_and_checks": ["DFT, in supercells of 120 to 224 sites, with the screened hybrid HSE06, r²SCAN with 1/ε∞ of exact exchange (DD-r²SCAN), the middle-range hybrid HISS and plain r²SCAN. Each has its own band edges and its own curves, along the line between the two charges' minima. A small v is a vacancy. These missed their lab check: 20 in HSE06, mostly in GaN, were too large by 0.17 eV on average (53% of their mean), as an offset and not a factor, though changes within a host were good to 28%."], "members": [{"member": "(+3/+2)", "note": "+2 is never the stable charge. Its own record has further notes. r²SCAN's rests on an extended curve.", "HSE06": 2.48, "DD-r²SCAN": 2.55, "HISS": 2.58, "r²SCAN": 2.29}, {"member": "(+1/0)", "note": "Its own record has further notes.", "HSE06": 1.41, "DD-r²SCAN": 1.45}, {"member": "(0/-1)", "note": "Its own record has further notes.", "HSE06": 1.25, "DD-r²SCAN": 1.37, "HISS": 1.37, "r²SCAN": 1.23}, {"member": "(-1/-2)", "HSE06": 0.94, "DD-r²SCAN": 0.98, "HISS": 0.98, "r²SCAN": 0.92}]}, {"quantity": "the classical barrier to capturing an electron, in eV, where the level is in the gap and the curves give one under 2.5", "methods_and_checks": ["DFT, in supercells of 120 to 224 sites, with the screened hybrid HSE06, r²SCAN with 1/ε∞ of exact exchange (DD-r²SCAN), the middle-range hybrid HISS and plain r²SCAN. Each has its own band edges and its own curves, along the line between the two charges' minima. A small v is a vacancy. These missed their lab check: half of 16 in HSE06 were 0.12 to 2.3 eV where the measured activation energy is under 0.09, so a high one doesn't show that the real capture is slow."], "members": [{"member": "(+3/+2)", "note": "+2 is never the stable charge. Its own record has further notes. HSE06's is not found, as too few points count."}, {"member": "(+1/0)", "note": "Its own record has further notes. HSE06's, DD-r²SCAN's, HISS's and r²SCAN's rest on an extended curve."}, {"member": "(0/-1)", "note": "Its own record has further notes."}, {"member": "(-1/-2)", "HSE06": 0.06, "DD-r²SCAN": 0.0, "HISS": 0.03}]}, {"quantity": "the classical barrier to capturing a hole, in eV, where the level is in the gap and the curves give one under 2.5", "methods_and_checks": ["DFT, in supercells of 120 to 224 sites, with the screened hybrid HSE06, r²SCAN with 1/ε∞ of exact exchange (DD-r²SCAN), the middle-range hybrid HISS and plain r²SCAN. Each has its own band edges and its own curves, along the line between the two charges' minima. A small v is a vacancy. These missed their lab check: half of 16 in HSE06 were 0.12 to 2.3 eV where the measured activation energy is under 0.09, so a high one doesn't show that the real capture is slow."], "members": [{"member": "(+3/+2)", "note": "+2 is never the stable charge. Its own record has further notes. ", "DD-r²SCAN": 0.07}, {"member": "(+1/0)", "note": "Its own record has further notes."}, {"member": "(0/-1)", "note": "Its own record has further notes."}, {"member": "(-1/-2)", "note": "HSE06's is over 2.5."}]}]}